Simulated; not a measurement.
{"formula": "KTl2AcBr6", "space_group": "P2_1/c", "property": "Bader charges", "method": {"name": "r²SCAN+rVV10, with Bader's analysis of the density", "program": "our DFT code", "known_error": "In our tests on over 100 crystals, our DFT code's and VASP's mean charges of an element differed by 0.01 e in the median, and by about 0.3 e at most, in perchlorates, where our DFT code's match a calculation with all the electrons."}, "notes": ["A Bader charge is not an oxidation state: in a salt it's usually smaller, and in an alloy it also counts how the atoms share the space.", "Our own script averages the atoms' charges, and gives any maximum of the density on a bond between two like atoms of a non-metal or metalloid to those atoms.", "The values leave out spin–orbit coupling.", "The remaining notes are on the crystal's structure and ground state.", "Without spin–orbit coupling, the gap in r²SCAN+rVV10 of a halide of Tl or Pb is typically about 10% too narrow.", "With spin–orbit coupling a gap in r²SCAN+rVV10 is usually too narrow, so it needn't be nearer the real one than the gap without."], "values": {"mean_charges_e": {"K": 0.84, "Tl": 0.7, "Ac": 2.16, "Br": -0.73}, "mean_basin_volumes_Å3": {"K": 21.5, "Tl": 33.2, "Ac": 25.3, "Br": 42.6}}, "structure": {"cell": {"a": 7.681, "b": 8.649, "c": 13.063, "beta": 121.4}, "sites": [["K", "2a", 0, 0, 0], ["Tl", "4e", 0.1977, 0.0958, 0.7382], ["Ac", "2d", 0.5, 0, 0.5], ["Br", "4e", 0.1148, 0.1686, 0.444], ["Br", "4e", 0.2628, 0.6999, 0.4198], ["Br", "4e", 0.4151, 0.0656, 0.2503]], "relaxed_in": "r²SCAN+rVV10", "starting_structure": "a calculated one from the Alexandria database"}, "ground_state": {"method": "r²SCAN+rVV10", "program": "our DFT code", "energy_above_hull_meV_per_atom": 65, "magnetic_order": "none"}, "run_times": {"this_property": ["Our DFT code, r²SCAN+rVV10 single point with Bader charges (20 atoms, 60 k-points): 37 s on 16 vCPUs (Intel Xeon)."]}}